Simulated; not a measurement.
{"formula": "C33H24N4", "space_group": "P1", "property": "orbital make-up of the electronic states", "method": {"name": "r²SCAN+rVV10, with Löwdin's projections of the states", "program": "our DFT code", "known_error": "In our tests on 61 crystals, our DFT code and VASP agreed within 0.05 eV on a centre and 1 point on a share nine times in ten, but another choice of orbitals often changes a share by 10 to 60% of itself, and typically moves a centre by 0.1 eV, or by 0.3 for an early metal's d and 0.7 for a metal's p."}, "notes": ["Our DFT code projects the states on free atoms' orbitals, made orthogonal by Löwdin's method, and our own script averages over energy, so counts and shares are approximate.", "A shell's centre is the mean energy of the middle 80% of its filled states, over all its element's atoms, and its marks are the means around their 10% and 90% points. Its count includes its share of the bonds, so a formally empty shell has one too.", "Energies are from the valence-band top, and states are counted down to −12 eV. A shell may have gaps between its marks, so its centre is a mean and needn't be a level. Weight in a distant band can pull a mark far out, and the centre too.", "The shares of the highest filled and the lowest empty state are means over any states that are degenerate with them. Those within 0.3 eV can differ, since a flatter band nearby can outweigh that state.", "The rest of the states lies in shells that aren't named, such as most elements' outer s, or in no orbital, as between the atoms.", "The remaining notes are on the crystal's structure and ground state.", "In a crystal of molecules, the gap in r²SCAN+rVV10 was typically 35 to 45% narrower than by G₀W₀ in our tests."], "caution": "Some of these results are doubtful; see the notes after them.", "structure": {"cell": {"a": 4.54, "b": 5.862, "c": 21.87, "alpha": 89.31, "beta": 88.36, "gamma": 78.7}, "sites": [["C", "1a", 0, 0, 0], ["C", "1a", 0.0155, 0.4119, 0.2755], ["C", "1a", 0.0191, 0.7161, 0.6233], ["C", "1a", 0.0428, 0.2378, 0.7902], ["C", "1a", 0.1175, 0.3829, 0.8336], ["C", "1a", 0.1192, 0.8553, 0.5772], ["C", "1a", 0.1911, 0.0029, 0.7878], ["C", "1a", 0.2778, 0.15, 0.489], ["C", "1a", 0.3263, 0.0259, 0.0792], ["C", "1a", 0.3408, 0.2978, 0.8762], ["C", "1a", 0.3523, 0.3083, 0.4415], ["C", "1a", 0.3579, 0.7707, 0.5355], ["C", "1a", 0.4097, 0.1777, 0.1212], ["C", "1a", 0.4091, 0.9155, 0.8287], ["C", "1a", 0.4301, 0.4408, 0.9208], ["C", "1a", 0.4402, 0.9175, 0.4922], ["C", "1a", 0.4726, 0.7919, 0.0806], ["C", "1a", 0.4876, 0.0591, 0.8746], ["C", "1a", 0.5317, 0.6225, 0.3493], ["C", "1a", 0.6265, 0.0989, 0.164], ["C", "1a", 0.6401, 0.7462, 0.3023], ["C", "1a", 0.6511, 0.3474, 0.9598], ["C", "1a", 0.6653, 0.3889, 0.3601], ["C", "1a", 0.6909, 0.7143, 0.1231], ["C", "1a", 0.6523, 0.0469, 0.6589], ["C", "1a", 0.7696, 0.8659, 0.1659], ["C", "1a", 0.7447, 0.186, 0.6144], ["C", "1a", 0.7749, 0.1066, 0.9565], ["C", "1a", 0.7891, 0.8099, 0.6633], ["C", "1a", 0.882, 0.6431, 0.2643], ["C", "1a", 0.9097, 0.2872, 0.3227], ["C", "1a", 0.9999, 0.7793, 0.2134], ["C", "1a", 0.9773, 0.0944, 0.5719], ["H", "1a", 0.0062, 0.5642, 0.8367], ["H", "1a", 0.0761, 0.9288, 0.2324], ["H", "1a", 0.0648, 0.8104, 0.9969], ["H", "1a", 0.1236, 0.5334, 0.626], ["H", "1a", 0.1975, 0.6701, 0.1919], ["H", "1a", 0.1307, 0.8909, 0.7531], ["H", "1a", 0.2064, 0.3301, 0.2471], ["H", "1a", 0.2003, 0.4781, 0.4399], ["H", "1a", 0.3008, 0.3594, 0.1191], ["H", "1a", 0.3254, 0.6235, 0.9222], ["H", "1a", 0.3432, 0.7083, 0.3775], ["H", "1a", 0.4158, 0.6691, 0.0485], ["H", "1a", 0.4759, 0.5914, 0.5382], ["H", "1a", 0.5231, 0.735, 0.8272], ["H", "1a", 0.4719, 0.1185, 0.6909], ["H", "1a", 0.5372, 0.9275, 0.295], ["H", "1a", 0.6252, 0.8627, 0.4599], ["H", "1a", 0.6894, 0.22, 0.196], ["H", "1a", 0.6424, 0.3685, 0.6105], ["H", "1a", 0.7373, 0.4496, 0.9933], ["H", "1a", 0.7108, 0.702, 0.6985], ["H", "1a", 0.8014, 0.5323, 0.1229], ["H", "1a", 0.8685, 0.3015, 0.7578], ["H", "1a", 1.0137, 0.1079, 0.3322], ["N", "1a", 0.0548, 0.2371, 0.5276], ["N", "1a", 0.1059, 0.1246, 0.0382], ["N", "1a", 0.581, 0.2443, 0.4057], ["N", "1a", 0.6975, 0.9655, 0.9155]], "relaxed_in": "r²SCAN+rVV10", "starting_structure": "a measured one from the Crystallography Open Database"}, "values": {"filled_shells": {"C 2p": {"electrons_per_atom": 2.8, "centre_eV": -4.97, "lower_mark_eV": -9.5, "upper_mark_eV": -1.1}, "H 1s": {"electrons_per_atom": 0.7, "centre_eV": -5.97, "lower_mark_eV": -10.0, "upper_mark_eV": -3.1}, "N 2p": {"electrons_per_atom": 3.5, "centre_eV": -3.46, "lower_mark_eV": -8.7, "upper_mark_eV": -0.8}}, "shares_within_0.3_eV_of_the_valence_band_top_percent": {"C 2p": 85, "N 2p": 13, "H 1s": 1, "the rest": 1}, "shares_within_0.3_eV_of_the_conduction_band_bottom_percent": {"C 2p": 70, "N 2p": 27, "H 1s": 1, "the rest": 3}, "shares_of_the_highest_filled_state_percent": {"C 2p": 87, "N 2p": 12, "H 1s": 1, "the rest": 1}, "shares_of_the_lowest_empty_state_percent": {"C 2p": 71, "N 2p": 26, "the rest": 3}}, "ground_state": {"method": "r²SCAN+rVV10", "program": "our DFT code", "energy_above_hull_meV_per_atom": 195, "magnetic_order": "none"}, "notes_on_the_results": {"notes": ["What a shell has below the lowest energy that is counted, as in the 2s bands of N, O and F, is left out, so its count can be short. That limit may run through a band here, so the marks and centres of H 1s may depend on it.", "The remaining notes are on the crystal's structure and ground state.", "Its volume ends 5% smaller than in the measured structure from which it began. The calculation leaves out thermal and zero-point expansion."]}, "run_times": {"this_property": ["Our DFT code, r²SCAN+rVV10 single point with density of states (61 atoms, 90 k-points, 390-point k-mesh for the density of states): 5.7 min on 16 vCPUs (AMD EPYC)."]}}